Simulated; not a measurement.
{"material": "amorphous La₄₅Si₃₄Al₂₁ oxide", "family": "amorphous high-κ oxides", "design": {"base": "La", "second": "Si", "second_percent": 34, "third": "Al", "third_percent": 21, "fourth": null, "fourth_percent": 0, "nitrogen": 0}, "nominal_atomic_percent": {"Al": 7.87, "La": 16.85, "O": 62.55, "Si": 12.73}, "method": "One cell of this glass, which learned potentials quenched from the melt and DFT then relaxed. One cell's values scatter about the glass's. Springs kept the hot anions from pairing. So fast a quench leaves more disorder than a real glass has, and the composition may really crystallise or unmix. VASP then calculated the cells in r²SCAN+rVV10 at one k-point, without spin. A cell counts as relaxed if no force is over 0.15 eV/Å. A learned potential proposes how the ions follow a strain or a field, and directions in which it slides are pinned. That can leave one cell's modulus a fifth too high. The moduli are Voigt's averages, an upper bound. Neighbours are counted within 1.32 times the cation's usual distance to its three nearest anions, and their means are over the cations. The mean bond length averages each kind of bond's median. The formation energy is from the elements' crystals and molecules, whose runs had their own cutoff and k-meshes, with no correction. The electrons' responses are plain r²SCAN's. The spectrum is of independent electrons on a finer mesh, with the empty bands raised by HSE06's shift. Tauc's line is fitted where α is 30,000 to 200,000 per cm, and no gap is given where it ends well below the cells' lowest transitions. The index is at 633 nm, from ε∞ in a finite field, with that spectrum's dispersion.", "check_against_measurements": {"summary": "Against measurements on dense films and bulk glasses of oxides and oxynitrides, this method's mean error, and its root-mean-square error in a change, were: density 1% low and 5% (45 cases); Young's modulus 18% low and 21% (29 cases); index 1% high and 3% (34 cases); dielectric constant κ 3% low and 37% (76 cases); Tauc gap 13% low and 23% (31 cases, and 1 with no value). Over amorphous materials of all sorts, they were 1% high and 2% for 50 bond lengths, and 1% high and 13% for 53 coordination numbers. No formation energy or thermal conductivity was compared.", "properties": {"density": {"bar": "met", "least_change_taken_as_resolved": "12%"}, "Young's modulus": {"bar": "missed, with an error in a change of 21% (23% among films), against a bar of 11% and 64% for predicting no change", "least_change_taken_as_resolved": "26%"}, "refractive index": {"bar": "missed, with an error in a change of 4.1% among films, against a bar of 3.5% and 19% for predicting no change", "least_change_taken_as_resolved": "7%"}, "dielectric constant κ": {"bar": "missed, with an error in a change of 37% (45% among films), against a bar of 15% and 90% for predicting no change", "least_change_taken_as_resolved": "57%"}, "Tauc gap": {"bar": "missed, with an error in a change of 23%, against a bar of 9% and 39% for predicting no change", "least_change_taken_as_resolved": "26%"}, "mean bond length": {"bar": "missed, with an error in a change of 2.7% among films, against a bar of 2% and 22% for predicting no change", "least_change_taken_as_resolved": "4%"}, "mean coordination number": {"bar": "missed, with an error in a change of 13% (15% among films), against a bar of 10% and 69% for predicting no change", "least_change_taken_as_resolved": "17%"}}}, "atoms_in_the_cell": {"Al": 8, "La": 16, "O": 62, "Si": 13}, "density_g_per_cm3": 4.335, "youngs_modulus_gpa": 76.267, "mean_coordination": 5.459, "mean_bond_length_angstrom": 2.185, "formation_energy_ev_per_atom": -3.413, "bulk_modulus_gpa": 62.418, "shear_modulus_gpa": 29.416, "failures": [], "structure_from_the_learned_potential": {"cubic_cell_side_angstrom": 11.322, "positions_angstrom": {"Al": [[1.614, 2.791, 2.785], [3.466, 4.379, 1.159], [7.833, 3.331, 1.505], [0.925, 9.512, 0.217], [6.518, 8.246, 5.868], [8.753, 0.76, 7.733], [3.557, 9.384, 10.379], [10.605, 4.411, 1.391]], "La": [[4.796, 4.044, 4.575], [9.211, 2.808, 4.611], [1.281, 6.37, 10.488], [3.089, 10.98, 3.265], [0.224, 6.87, 6.825], [3.107, 1.152, 7.517], [2.147, 6.32, 3.202], [8.921, 5.808, 9.753], [6.438, 3.319, 8.252], [11.079, 3.308, 8.404], [9.255, 9.792, 10.457], [4.389, 6.54, 8.488], [1.116, 1.318, 0.077], [0.093, 0.175, 5.772], [8.021, 10.278, 3.42], [3.277, 9.048, 6.222]], "O": [[10.1, 9.033, 5.397], [0.607, 9.089, 9.788], [0.626, 2.842, 4.244], [6.04, 5.09, 9.809], [1.816, 2.501, 9.397], [10.896, 6.017, 2.138], [4.945, 11.023, 6.389], [5.077, 2.306, 6.335], [8.574, 3.261, 9.381], [9.477, 0.513, 4.213], [11.077, 5.686, 8.691], [11.109, 4.504, 6.057], [7.465, 6.822, 5.615], [1.845, 1.147, 2.303], [4.676, 6.334, 3.656], [6.251, 0.027, 2.409], [3.042, 3.862, 2.797], [7.119, 1.079, 7.243], [0.634, 3.321, 1.462], [5.041, 5.054, 1.027], [2.51, 7.086, 7.207], [4.355, 2.613, 9.04], [2.396, 0.001, 5.514], [0.673, 10.036, 3.857], [10.031, 8.464, 2.81], [9.351, 8.03, 7.854], [7.573, 4.824, 0.59], [1.452, 2.602, 6.67], [9.811, 1.887, 6.913], [0.845, 0.207, 8.437], [6.698, 2.754, 2.74], [5.64, 5.135, 6.742], [7.711, 9.506, 6.061], [3.26, 3.008, 0.105], [9.326, 3.656, 2.361], [8.074, 2.009, 0.4], [2.502, 10.251, 0.233], [5.245, 8.131, 7.016], [2.346, 4.716, 5.189], [7.363, 4.17, 5.157], [4.469, 1.649, 3.619], [9.81, 7.633, 0.163], [5.271, 8.328, 1.818], [0.567, 7.436, 4.473], [5.968, 8.717, 4.253], [8.525, 0.644, 9.504], [6.507, 7.128, 11.205], [3.177, 7.701, 10.177], [3.403, 8.53, 3.691], [9.582, 10.571, 7.465], [7.582, 9.383, 0.765], [0.956, 9.32, 7.116], [2.926, 4.881, 9.513], [10.473, 4.83, 11.036], [0.799, 8.088, 1.237], [6.762, 0.995, 4.699], [2.942, 10.057, 8.769], [10.921, 10.625, 0.392], [2.356, 5.704, 1.032], [8.116, 5.08, 7.557], [5.265, 9.459, 10.739], [10.507, 1.993, 10.442]], "Si": [[6.199, 5.506, 0.049], [11.083, 8.76, 4.081], [4.891, 7.906, 3.338], [6.165, 8.644, 0.485], [1.119, 3.731, 5.545], [5.934, 0.917, 6.131], [10.601, 7.497, 1.564], [1.266, 9.984, 8.559], [7.224, 5.381, 6.246], [9.134, 9.18, 6.759], [5.992, 1.364, 3.228], [8.905, 2.008, 10.367], [3.145, 3.324, 9.838]]}}, "structure_relaxed_by_dft": {"cubic_cell_side_angstrom": 11.328, "positions_angstrom": {"Al": [[1.623, 2.789, 2.796], [3.472, 4.385, 1.161], [7.841, 3.358, 1.512], [0.921, 9.519, 0.197], [6.509, 8.247, 5.873], [8.763, 0.77, 7.738], [3.563, 9.386, 10.355], [10.622, 4.418, 1.398]], "La": [[4.802, 4.051, 4.582], [9.219, 2.806, 4.609], [1.266, 6.386, 10.5], [3.104, 11.01, 3.316], [0.195, 6.869, 6.837], [3.125, 1.137, 7.539], [2.151, 6.316, 3.203], [8.921, 5.807, 9.771], [6.449, 3.323, 8.255], [11.111, 3.306, 8.401], [9.252, 9.787, 10.434], [4.35, 6.502, 8.47], [1.107, 1.306, 0.09], [0.09, 0.159, 5.79], [8.017, 10.289, 3.425], [3.258, 9.03, 6.223]], "O": [[10.091, 9.026, 5.41], [0.604, 9.078, 9.777], [0.64, 2.831, 4.261], [6.046, 5.109, 9.801], [1.829, 2.454, 9.415], [10.916, 6.028, 2.14], [4.958, 11.012, 6.356], [5.075, 2.297, 6.35], [8.58, 3.268, 9.383], [9.465, 0.515, 4.224], [11.1, 5.681, 8.703], [11.143, 4.513, 6.071], [7.474, 6.83, 5.622], [1.87, 1.146, 2.311], [4.673, 6.339, 3.659], [6.231, 0.028, 2.42], [3.041, 3.872, 2.799], [7.127, 1.079, 7.252], [0.627, 3.31, 1.485], [5.037, 5.079, 1.011], [2.477, 7.076, 7.208], [4.361, 2.647, 9.03], [2.398, 0.001, 5.545], [0.671, 10.043, 3.88], [10.04, 8.465, 2.822], [9.342, 8.047, 7.893], [7.579, 4.837, 0.578], [1.483, 2.604, 6.692], [9.822, 1.895, 6.912], [0.84, 0.202, 8.423], [6.701, 2.768, 2.735], [5.649, 5.137, 6.747], [7.699, 9.505, 6.092], [3.268, 3.011, 0.115], [9.331, 3.684, 2.373], [8.108, 2.031, 0.417], [2.49, 10.273, 0.176], [5.224, 8.106, 7.011], [2.379, 4.702, 5.187], [7.376, 4.161, 5.176], [4.472, 1.68, 3.636], [9.82, 7.634, 0.158], [5.284, 8.328, 1.814], [0.58, 7.443, 4.487], [5.97, 8.716, 4.257], [8.551, 0.655, 9.51], [6.529, 7.147, 11.2], [3.179, 7.701, 10.159], [3.404, 8.545, 3.683], [9.582, 10.584, 7.465], [7.592, 9.402, 0.765], [0.935, 9.314, 7.1], [2.875, 4.868, 9.518], [10.49, 4.838, 11.049], [0.8, 8.105, 1.229], [6.767, 1.017, 4.696], [2.937, 10.043, 8.735], [10.916, 10.625, 0.363], [2.346, 5.702, 1.037], [8.13, 5.091, 7.57], [5.262, 9.47, 10.743], [10.529, 2.015, 10.444]], "Si": [[6.205, 5.528, 0.041], [11.085, 8.764, 4.101], [4.894, 7.913, 3.332], [6.174, 8.66, 0.479], [1.146, 3.726, 5.557], [5.946, 0.913, 6.132], [10.61, 7.509, 1.564], [1.254, 9.981, 8.546], [7.238, 5.386, 6.254], [9.129, 9.185, 6.777], [5.994, 1.381, 3.226], [8.924, 2.019, 10.378], [3.139, 3.314, 9.852]]}}, "run_times": ["melt and quench on the learned potential PET-MAD-S 1.6 (with VASP's single points, to correct its pressure), 6 runs (99 to 104 atoms): 4,815 to 7,504 s each on 4 vCPUs (AMD EPYC, Intel Xeon).", "r²SCAN+rVV10 relaxation in VASP, 6 runs (99 to 104 atoms): 490 to 2,564 s each on 16 vCPUs (AMD EPYC).", "r²SCAN response to a field in VASP, 4 runs (99 to 104 atoms): 2,390 to 3,701 s each on 16 vCPUs (AMD EPYC).", "r²SCAN response to a field in VASP (again, by damped steps, as the Born charges had missed their sum rule) (99 atoms): 3,127 s on 16 vCPUs (AMD EPYC).", "r²SCAN+rVV10 force constants in VASP, 4 runs (99 to 104 atoms): 905 to 1,686 s each on 16 vCPUs (AMD EPYC).", "r²SCAN+rVV10 elastic constants in VASP, 6 runs (99 to 104 atoms): 1,369 to 3,538 s each on 16 vCPUs (AMD EPYC, Intel Xeon).", "HSE06 levels in VASP, 4 runs (99 to 104 atoms): 354 to 445 s each on 16 vCPUs (AMD EPYC).", "r²SCAN optical spectrum in VASP, 4 runs (99 to 104 atoms): 735 to 1,317 s each on 16 vCPUs (AMD EPYC, Intel Xeon).", "r²SCAN response to a field in VASP (again, by damped steps, as the Born charges had missed their sum rule), with no result: 10,067 s on 16 vCPUs (AMD EPYC)."]}